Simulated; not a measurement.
{"formula": "La4Co2Rh", "space_group": "I-42d", "property": "plasma frequency and Fermi velocity", "method": {"name": "r²SCAN", "program": "The DFT code and BoltzTraP2 26.3.1", "known_error": "In our tests on 28 metals, its plasma frequencies missed the measured ones by 13% in the median and were mostly too high, most of all in the magnets Fe and FeSn, at 1.7 and 2.6 times the measured."}, "notes": ["BoltzTraP2 interpolated the bands from 2728 irreducible k-points. The sums over the Fermi surface are at 300 K, without spin–orbit coupling. The plasma frequency is Drude's, unscreened. All electrons are taken to have one mean free path λ, which isn't calculated. Correlations that make electrons heavier are left out.", "The remaining notes are on the crystal's structure and ground state.", "r²SCAN puts the magnetic metals Cr, Fe and Co too low in energy beside many of their compounds, so one that has been made can seem unstable, most of all where that element is among its competing phases."], "structure": {"cell": {"a": 8.904, "c": 8.65}, "sites": [["La", "16e", 0.0505, 0.1955, 0.328], ["Co", "8d", 0.3792, 0.25, 0.125], ["Rh", "4a", 0, 0, 0]], "relaxed_in": "r²SCAN", "starting_structure": "a calculated one from the Alexandria database"}, "values": {"plasma_frequency_eV": 1.93, "rms_fermi_velocity_1e5_m_per_s": 1.9, "resistivity_times_mean_free_path_1e-16_ohm_m2": 28.5, "lowest_plasma_frequency_eV": 1.92, "highest_plasma_frequency_eV": 1.93, "resistivity_times_mean_free_path_along_best_axis_1e-16_ohm_m2": 27.7, "resistivity_times_mean_free_path_along_worst_axis_1e-16_ohm_m2": 30.4}, "ground_state": {"method": "r²SCAN", "program": "dft", "energy_above_hull_meV_per_atom": 166, "magnetic_order": "none"}, "notes_on_the_results": {"notes": ["The plasma frequency is 1.93 eV in the ab plane and 1.92 along c, with a root mean square of 1.93. On their own k-mesh, these sums have 0.96 states per eV and atom at the Fermi level.", "The resistivity times λ is 27.7 × 10⁻¹⁶ Ω m² in the ab plane and 30.4 along c, with a harmonic mean of 28.5."]}, "run_times": {"this_property": ["r²SCAN single point with band energies (14 atoms, 5×5×5 k-mesh, bands at 30 k-points): 1.7 min on 4 vCPUs (Intel Xeon).", "r²SCAN single point with band energies, 13 runs (14 atoms, 5×5×5 k-mesh): from 28 s (bands at 75 k-points) to 4.2 min (bands at 909 k-points) on 16 vCPUs, summing to 26 min.", "BoltzTraP2, band interpolation and Boltzmann transport, 6 runs (14 atoms): from 4 s (7 bands, 75 irreducible k-points) to 52 s (8 bands, 2,728 irreducible k-points) on 4 vCPUs, summing to 84 s.", "Together these used 7.1 vCPU-hours."]}}